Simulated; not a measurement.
{"material": "amorphous Ta₀.₇B₀.₃O₂.₂ on 4H-SiC", "family": "amorphous insulators on GaN and silicon carbide", "design": {"channel": "4H-SiC", "host": "Ta", "guest": "B", "share": 0.3, "nitrogen": 0}, "what": "one periodic stack of amorphous Ta₀.₇B₀.₃O₂.₂ and 4H-SiC(0001), with two interfaces", "formula": "Ta21B9C120H24O78Si120", "method": "Quenched from the melt with the learned potential PET-MAD, and partly relaxed in r²SCAN with the channel's inner planes held. The barriers use this stack's line-up, HSE06 edges for the channel, and dielectric-dependent PBE0 edges for the vibrating glass. The channel is two mirrored halves, whose backs are capped with hydrogen and face each other across a gap.", "check_against_measurements": {"summary": "Barriers for holes were compared with 18 photoemission values from three groups, mostly of simple oxides on GaN. A change of insulator within one group's values was 0.63 eV off, against 1.03 eV for predicting no change, but among the metal oxides alone it was hardly better than predicting no change. Barriers for electrons failed the same check (1.6 eV off, no better than no change), and oxynitrides, the interface's own dipole and the other properties are unchecked.", "properties": {"barrier for holes": {"bar": "missed, with an error in a change of 0.63 eV, where 0.5 was allowed and predicting no change gives 1.03", "least_change_taken_as_resolved": "0.65 eV"}}, "failed": {"barrier for electrons": "an error in a change of 1.63 eV, against a bar of 0.50 and 1.60 for predicting no change"}}, "known_limit": "Against 12 measured cases on GaN and SiC, ten of this method's conduction edges were within about 0.8 eV, as often high as low. MgO's was about 3 eV too low, and that of an oxide of Al and Ti 1.5 eV too high. So a change in the barrier for electrons between insulators was no better than predicting none.", "caveats": ["By our own rule, a cell is partly crystallised if its cations' strongest Bragg peak is over half a perfect crystal's. Glassy ones have 0.15 to 0.4 of it, and some lie between.", "The hybrid's gaps of these glasses can miss those of real films by about 2 eV either way. Silica's is 9.9 eV against a measured 8.9 (Afanas'ev and Stesmans, 2000), and MgO's barriers on GaN are 2.3 eV for holes and 0.1 for electrons, against a measured 1.2 and 2.8 (Supardan and colleagues, 2019)."], "quench_ps": 13.8, "partly_crystallised": false, "strongest_bragg_peak_of_the_cations": 0.291, "barriers_ev": {"electrons": 0.597, "holes": 2.269}, "r2scan_gap_at_one_k_point_ev": 2.874, "largest_force_left_ev_angstrom": 0.094, "structure_from_learned_potential": {"lattice_angstrom": [[9.228, 5.328, 0.0], [-9.228, 5.328, 0.0], [0.0, 0.0, 45.414]], "sites_fractional": [["Si", 0.0032, 0.5011, 0.6046], ["Si", 0.1678, 0.8337, 0.6022], ["Si", 0.0039, 0.0042, 0.6032], ["Si", 0.1641, 0.33, 0.6027], ["Si", 0.3394, 0.6709, 0.6022], ["Si", 0.3352, 0.1717, 0.6028], ["Si", 0.5032, 0.5015, 0.6029], ["Si", 0.6722, 0.8377, 0.6039], ["Si", 0.5016, 0.0012, 0.6037], ["Si", 0.6641, 0.334, 0.6028], ["Si", 0.8349, 0.6745, 0.6054], ["Si", 0.8295, 0.1682, 0.6036], ["C", 0.1683, 0.667, 0.5894], ["C", 0.335, 0.002, 0.59], ["C", 0.168, 0.1672, 0.5886], ["C", 0.3335, 0.4999, 0.5902], ["C", 0.5056, 0.838, 0.5893], ["C", 0.5009, 0.3355, 0.5882], ["C", 0.6684, 0.6697, 0.5897], ["C", 0.8369, 0.0044, 0.5897], ["C", 0.6646, 0.1676, 0.5891], ["C", 0.8354, 0.5043, 0.5918], ["C", 0.0021, 0.836, 0.5899], ["C", 0.9986, 0.3341, 0.5898], ["Si", 0.1665, 0.6662, 0.5479], ["Si", 0.3338, 0.0005, 0.5481], ["Si", 0.1666, 0.1665, 0.5476], ["Si", 0.3333, 0.4998, 0.5482], ["Si", 0.5015, 0.8346, 0.548], ["Si", 0.5001, 0.3336, 0.5475], ["Si", 0.6671, 0.6672, 0.5483], ["Si", 0.8339, 0.0009, 0.5482], ["Si", 0.6659, 0.1664, 0.5479], ["Si", 0.8338, 0.5011, 0.549], ["Si", 1.0, 0.8336, 0.5482], ["Si", 0.9994, 0.3334, 0.5482], ["C", 0.1667, 0.5, 0.5342], ["C", 0.3333, 0.8333, 0.5342], ["C", 0.1667, 1.0, 0.5342], ["C", 0.3333, 0.3333, 0.5342], ["C", 0.5, 0.6667, 0.5342], ["C", 0.5, 0.1667, 0.5342], ["C", 0.6667, 0.5, 0.5342], ["C", 0.8333, 0.8333, 0.5342], ["C", 0.6667, 1.0, 0.5342], ["C", 0.8333, 0.3333, 0.5342], ["C", 0.0, 0.6667, 0.5342], ["C", 0.0, 0.1667, 0.5342], ["Si", 0.1667, 0.5, 0.4925], ["Si", 0.3333, 0.8333, 0.4925], ["Si", 0.1667, 1.0, 0.4925], ["Si", 0.3333, 0.3333, 0.4925], ["Si", 0.5, 0.6667, 0.4925], ["Si", 0.5, 0.1667, 0.4925], ["Si", 0.6667, 0.5, 0.4925], ["Si", 0.8333, 0.8333, 0.4925], ["Si", 0.6667, 1.0, 0.4925], ["Si", 0.8333, 0.3333, 0.4925], ["Si", 0.0, 0.6667, 0.4925], ["Si", 0.0, 0.1667, 0.4925], ["C", 0.1667, 0.6667, 0.4787], ["C", 0.3333, 0.0, 0.4787], ["C", 0.1667, 0.1667, 0.4787], ["C", 0.3333, 0.5, 0.4787], ["C", 0.5, 0.8333, 0.4787], ["C", 0.5, 0.3333, 0.4787], ["C", 0.6667, 0.6667, 0.4787], ["C", 0.8333, 0.0, 0.4787], ["C", 0.6667, 0.1667, 0.4787], ["C", 0.8333, 0.5, 0.4787], ["C", 0.0, 0.8333, 0.4787], ["C", 0.0, 0.3333, 0.4787], ["Si", 0.1667, 0.6667, 0.4371], ["Si", 0.3333, 0.0, 0.4371], ["Si", 0.1667, 0.1667, 0.4371], ["Si", 0.3333, 0.5, 0.4371], ["Si", 0.5, 0.8333, 0.4371], ["Si", 0.5, 0.3333, 0.4371], ["Si", 0.6667, 0.6667, 0.4371], ["Si", 0.8333, 0.0, 0.4371], ["Si", 0.6667, 0.1667, 0.4371], ["Si", 0.8333, 0.5, 0.4371], ["Si", 0.0, 0.8333, 0.4371], ["Si", 0.0, 0.3333, 0.4371], ["C", 1.0, 0.5, 0.4234], ["C", 0.1667, 0.8333, 0.4234], ["C", 0.0, 0.0, 0.4234], ["C", 0.1667, 0.3333, 0.4234], ["C", 0.3333, 0.6667, 0.4234], ["C", 0.3333, 0.1667, 0.4234], ["C", 0.5, 0.5, 0.4234], ["C", 0.6667, 0.8333, 0.4234], ["C", 0.5, 1.0, 0.4234], ["C", 0.6667, 0.3333, 0.4234], ["C", 0.8333, 0.6667, 0.4234], ["C", 0.8333, 0.1667, 0.4234], ["Si", 1.0, 0.5, 0.3817], ["Si", 0.1667, 0.8333, 0.3817], ["Si", 0.0, 0.0, 0.3817], ["Si", 0.1667, 0.3333, 0.3817], ["Si", 0.3333, 0.6667, 0.3817], ["Si", 0.3333, 0.1667, 0.3817], ["Si", 0.5, 0.5, 0.3817], ["Si", 0.6667, 0.8333, 0.3817], ["Si", 0.5, 1.0, 0.3817], ["Si", 0.6667, 0.3333, 0.3817], ["Si", 0.8333, 0.6667, 0.3817], ["Si", 0.8333, 0.1667, 0.3817], ["C", 0.1667, 0.6667, 0.3678], ["C", 0.3333, 0.0, 0.3678], ["C", 0.1667, 0.1667, 0.3678], ["C", 0.3333, 0.5, 0.3678], ["C", 0.5, 0.8333, 0.3678], ["C", 0.5, 0.3333, 0.3678], ["C", 0.6667, 0.6667, 0.3678], ["C", 0.8333, 0.0, 0.3678], ["C", 0.6667, 0.1667, 0.3678], ["C", 0.8333, 0.5, 0.3678], ["C", 0.0, 0.8333, 0.3678], ["C", 0.0, 0.3333, 0.3678], ["H", 0.1667, 0.6667, 0.3442], ["H", 0.3333, 0.0, 0.3442], ["H", 0.1667, 0.1667, 0.3442], ["H", 0.3333, 0.5, 0.3442], ["H", 0.5, 0.8333, 0.3442], ["H", 0.5, 0.3333, 0.3442], ["H", 0.6667, 0.6667, 0.3442], ["H", 0.8333, 0.0, 0.3442], ["H", 0.6667, 0.1667, 0.3442], ["H", 0.8333, 0.5, 0.3442], ["H", 0.0, 0.8333, 0.3442], ["H", 0.0, 0.3333, 0.3442], ["Si", 0.9966, 0.5017, 0.9982], ["Si", 0.167, 0.8356, 0.0012], ["Si", 0.9965, 0.9991, 0.0019], ["Si", 0.1608, 0.3314, 0.9989], ["Si", 0.3308, 0.6718, 0.9996], ["Si", 0.3304, 0.1695, 0.0009], ["Si", 0.5024, 0.5079, 0.0003], ["Si", 0.6625, 0.832, 0.0015], ["Si", 0.4963, 0.005, 0.9997], ["Si", 0.6593, 0.3335, 0.9979], ["Si", 0.8362, 0.6763, 0.0007], ["Si", 0.8321, 0.1663, 0.9997], ["C", 0.1627, 0.6657, 0.0138], ["C", 0.3318, 0.0034, 0.0148], ["C", 0.163, 0.1678, 0.014], ["C", 0.3303, 0.5017, 0.0121], ["C", 0.4977, 0.8374, 0.0138], ["C", 0.498, 0.338, 0.0137], ["C", 0.6675, 0.6695, 0.0153], ["C", 0.8297, 0.9998, 0.0144], ["C", 0.6658, 0.1699, 0.0126], ["C", 0.8295, 0.502, 0.0116], ["C", 0.0019, 0.8365, 0.0153], ["C", 0.9972, 0.3356, 0.0132], ["Si", 0.1657, 0.6659, 0.0553], ["Si", 0.3332, 0.0005, 0.0558], ["Si", 0.1662, 0.167, 0.0555], ["Si", 0.3325, 0.5001, 0.0547], ["Si", 0.4994, 0.8343, 0.0554], ["Si", 0.5002, 0.3344, 0.0552], ["Si", 0.667, 0.6669, 0.0561], ["Si", 0.8325, 1.0, 0.0557], ["Si", 0.6665, 0.1673, 0.0548], ["Si", 0.8324, 0.4999, 0.0545], ["Si", 0.0006, 0.8339, 0.0562], ["Si", 0.9997, 0.3341, 0.055], ["C", 0.1667, 0.5, 0.0692], ["C", 0.3333, 0.8333, 0.0692], ["C", 0.1667, 1.0, 0.0692], ["C", 0.3333, 0.3333, 0.0692], ["C", 0.5, 0.6667, 0.0692], ["C", 0.5, 0.1667, 0.0692], ["C", 0.6667, 0.5, 0.0692], ["C", 0.8333, 0.8333, 0.0692], ["C", 0.6667, 1.0, 0.0692], ["C", 0.8333, 0.3333, 0.0692], ["C", 0.0, 0.6667, 0.0692], ["C", 0.0, 0.1667, 0.0692], ["Si", 0.1667, 0.5, 0.1109], ["Si", 0.3333, 0.8333, 0.1109], ["Si", 0.1667, 1.0, 0.1109], ["Si", 0.3333, 0.3333, 0.1109], ["Si", 0.5, 0.6667, 0.1109], ["Si", 0.5, 0.1667, 0.1109], ["Si", 0.6667, 0.5, 0.1109], ["Si", 0.8333, 0.8333, 0.1109], ["Si", 0.6667, 1.0, 0.1109], ["Si", 0.8333, 0.3333, 0.1109], ["Si", 0.0, 0.6667, 0.1109], ["Si", 0.0, 0.1667, 0.1109], ["C", 0.1667, 0.6667, 0.1248], ["C", 0.3333, 0.0, 0.1248], ["C", 0.1667, 0.1667, 0.1248], ["C", 0.3333, 0.5, 0.1248], ["C", 0.5, 0.8333, 0.1248], ["C", 0.5, 0.3333, 0.1248], ["C", 0.6667, 0.6667, 0.1248], ["C", 0.8333, 0.0, 0.1248], ["C", 0.6667, 0.1667, 0.1248], ["C", 0.8333, 0.5, 0.1248], ["C", 0.0, 0.8333, 0.1248], ["C", 0.0, 0.3333, 0.1248], ["Si", 0.1667, 0.6667, 0.1663], ["Si", 0.3333, 0.0, 0.1663], ["Si", 0.1667, 0.1667, 0.1663], ["Si", 0.3333, 0.5, 0.1663], ["Si", 0.5, 0.8333, 0.1663], ["Si", 0.5, 0.3333, 0.1663], ["Si", 0.6667, 0.6667, 0.1663], ["Si", 0.8333, 0.0, 0.1663], ["Si", 0.6667, 0.1667, 0.1663], ["Si", 0.8333, 0.5, 0.1663], ["Si", 0.0, 0.8333, 0.1663], ["Si", 0.0, 0.3333, 0.1663], ["C", 1.0, 0.5, 0.1801], ["C", 0.1667, 0.8333, 0.1801], ["C", 0.0, 0.0, 0.1801], ["C", 0.1667, 0.3333, 0.1801], ["C", 0.3333, 0.6667, 0.1801], ["C", 0.3333, 0.1667, 0.1801], ["C", 0.5, 0.5, 0.1801], ["C", 0.6667, 0.8333, 0.1801], ["C", 0.5, 1.0, 0.1801], ["C", 0.6667, 0.3333, 0.1801], ["C", 0.8333, 0.6667, 0.1801], ["C", 0.8333, 0.1667, 0.1801], ["Si", 1.0, 0.5, 0.2218], ["Si", 0.1667, 0.8333, 0.2218], ["Si", 0.0, 0.0, 0.2218], ["Si", 0.1667, 0.3333, 0.2218], ["Si", 0.3333, 0.6667, 0.2218], ["Si", 0.3333, 0.1667, 0.2218], ["Si", 0.5, 0.5, 0.2218], ["Si", 0.6667, 0.8333, 0.2218], ["Si", 0.5, 1.0, 0.2218], ["Si", 0.6667, 0.3333, 0.2218], ["Si", 0.8333, 0.6667, 0.2218], ["Si", 0.8333, 0.1667, 0.2218], ["C", 0.1667, 0.6667, 0.2357], ["C", 0.3333, 0.0, 0.2357], ["C", 0.1667, 0.1667, 0.2357], ["C", 0.3333, 0.5, 0.2357], ["C", 0.5, 0.8333, 0.2357], ["C", 0.5, 0.3333, 0.2357], ["C", 0.6667, 0.6667, 0.2357], ["C", 0.8333, 0.0, 0.2357], ["C", 0.6667, 0.1667, 0.2357], ["C", 0.8333, 0.5, 0.2357], ["C", 0.0, 0.8333, 0.2357], ["C", 0.0, 0.3333, 0.2357], ["H", 0.1667, 0.6667, 0.2592], ["H", 0.3333, 0.0, 0.2592], ["H", 0.1667, 0.1667, 0.2592], ["H", 0.3333, 0.5, 0.2592], ["H", 0.5, 0.8333, 0.2592], ["H", 0.5, 0.3333, 0.2592], ["H", 0.6667, 0.6667, 0.2592], ["H", 0.8333, 0.0, 0.2592], ["H", 0.6667, 0.1667, 0.2592], ["H", 0.8333, 0.5, 0.2592], ["H", 0.0, 0.8333, 0.2592], ["H", 0.0, 0.3333, 0.2592], ["O", 0.653, 0.0403, 0.6972], ["O", 0.3339, 0.697, 0.964], ["O", 0.5985, 0.484, 0.697], ["Ta", 0.4715, 0.3402, 0.6669], ["O", 0.2977, 0.8487, 0.8223], ["O", 0.842, 0.7068, 0.6407], ["O", 0.8236, 0.3435, 0.684], ["O", 0.1756, 0.8327, 0.9655], ["O", 0.5104, 0.4906, 0.6385], ["O", 0.6965, 0.3503, 0.7348], ["O", 0.5171, 0.5576, 0.8004], ["Ta", 0.6696, 0.1804, 0.6682], ["O", 0.2188, 0.6498, 0.685], ["O", 0.1308, 0.5551, 0.8141], ["Ta", 0.8972, 0.7971, 0.834], ["O", 0.6195, 0.8543, 0.868], ["B", 0.7045, 0.0405, 0.7247], ["Ta", 0.6339, 0.0232, 0.8923], ["O", 0.337, 0.1884, 0.6384], ["O", 0.1784, 0.0589, 0.6891], ["O", 0.5206, 0.2069, 0.685], ["O", 0.9191, 0.7733, 0.6962], ["Ta", 0.4907, 0.9996, 0.8165], ["O", 0.4186, 0.523, 0.8775], ["Ta", 0.111, 0.1797, 0.6718], ["Ta", 0.3161, 0.8199, 0.6626], ["O", 0.0691, 0.3251, 0.6912], ["O", 0.9666, 0.8568, 0.9229], ["O", 0.6048, 0.1674, 0.9096], ["Ta", 0.3227, 0.839, 0.9385], ["O", 0.9916, 0.505, 0.962], ["O", 0.6652, 0.1248, 0.7942], ["Ta", 0.4602, 0.3199, 0.7983], ["O", 0.9573, 0.5707, 0.9128], ["O", 0.6345, 0.6843, 0.9222], ["Ta", 0.757, 0.2845, 0.7691], ["O", 0.9453, 0.4037, 0.7814], ["O", 0.9215, 0.6328, 0.8277], ["Ta", 0.9859, 0.7219, 0.7305], ["O", 0.1929, 0.3086, 0.8513], ["B", 0.6018, 0.6762, 0.9515], ["O", 0.0605, 0.3043, 0.8085], ["Ta", 0.1026, 0.9762, 0.8926], ["O", 0.4934, 0.3559, 0.8413], ["O", 0.9619, 0.9449, 0.8637], ["O", 0.3052, 0.0032, 0.9194], ["Ta", 0.6016, 0.7353, 0.7849], ["O", 0.1501, 0.9145, 0.7305], ["O", 0.0787, 0.7112, 0.7684], ["O", 0.3561, 0.6963, 0.6374], ["O", 0.3374, 0.1773, 0.9653], ["O", 0.8014, 0.1675, 0.6389], ["B", 0.9351, 0.848, 0.9514], ["O", 0.6307, 0.3158, 0.9622], ["O", 0.5678, 0.0585, 0.8535], ["Ta", 0.1066, 0.7239, 0.808], ["O", 0.4493, 0.36, 0.7564], ["O", 0.992, 0.5647, 0.715], ["O", 0.1028, 0.1443, 0.9112], ["O", 0.0074, 0.0075, 0.6397], ["Ta", 0.471, 0.1937, 0.9347], ["B", 0.217, 0.9771, 0.7045], ["Ta", 0.3582, 0.3134, 0.8701], ["O", 0.1359, 0.3056, 0.9634], ["O", 0.017, 0.5006, 0.6408], ["O", 0.8031, 0.6449, 0.75], ["O", 0.2656, 0.1076, 0.8689], ["O", 0.4982, 0.8793, 0.9163], ["O", 0.2628, 0.2731, 0.8042], ["O", 0.6624, 0.3798, 0.789], ["B", 0.0731, 0.6848, 0.8995], ["O", 0.8556, 0.7151, 0.9652], ["B", 0.6351, 0.7808, 0.7233], ["O", 0.3137, 0.9382, 0.6933], ["B", 0.1718, 0.2955, 0.8216], ["O", 0.7819, 0.8192, 0.804], ["O", 0.525, 0.5423, 0.9645], ["Ta", 0.6248, 0.4764, 0.7366], ["O", 0.6506, 0.8065, 0.9656], ["O", 0.31, 0.3241, 0.6851], ["O", 0.4776, 0.011, 0.9638], ["O", 0.6954, 0.8485, 0.6394], ["B", 0.0494, 0.4223, 0.8022], ["Ta", 0.8313, 0.8482, 0.6684], ["O", 0.0727, 0.8908, 0.8136], ["O", 0.8435, 0.1566, 0.9641], ["Ta", 0.599, 0.6832, 0.8822], ["O", 0.6423, 0.3174, 0.6385], ["O", 0.7798, 0.1606, 0.7411], ["O", 0.0726, 0.7822, 0.88], ["O", 0.9818, 0.981, 0.9657], ["O", 0.5727, 0.6633, 0.7431], ["O", 0.2065, 0.7089, 0.909], ["O", 0.6673, 0.7721, 0.6955], ["O", 0.4413, 0.3126, 0.9087], ["O", 0.1441, 0.3029, 0.6379], ["O", 0.9994, 0.375, 0.9201], ["Ta", 0.0308, 0.4702, 0.682], ["Ta", 0.9875, 0.2031, 0.9335], ["O", 0.7304, 0.6616, 0.8601], ["O", 0.5163, 0.838, 0.7987], ["O", 0.668, 0.9071, 0.7382], ["O", 0.1785, 0.8271, 0.6388], ["O", 0.4956, 0.9947, 0.6411], ["B", 0.9831, 0.485, 0.9321], ["O", 0.424, 0.1266, 0.8024], ["O", 0.9204, 0.0373, 0.6866], ["O", 0.8196, 0.0842, 0.9065]]}, "structure_after_r2scan": {"lattice_angstrom": [[9.228, 5.328, 0.0], [-9.228, 5.328, 0.0], [0.0, 0.0, 45.414]], "sites_fractional": [["Si", 0.0024, 0.4985, 0.6043], ["Si", 0.1676, 0.8312, 0.6023], ["Si", 0.0028, 0.0014, 0.6032], ["Si", 0.1627, 0.3272, 0.6029], ["Si", 0.3388, 0.6685, 0.602], ["Si", 0.3338, 0.1687, 0.6027], ["Si", 0.5024, 0.4988, 0.6033], ["Si", 0.6709, 0.835, 0.6037], ["Si", 0.5007, 0.9991, 0.6032], ["Si", 0.6631, 0.3315, 0.6028], ["Si", 0.8341, 0.6713, 0.6053], ["Si", 0.8289, 0.1659, 0.6032], ["C", 0.1676, 0.6648, 0.5894], ["C", 0.3338, 0.9999, 0.5901], ["C", 0.167, 0.1649, 0.5887], ["C", 0.3328, 0.4974, 0.5906], ["C", 0.505, 0.8357, 0.5891], ["C", 0.4999, 0.3333, 0.5885], ["C", 0.6673, 0.667, 0.5899], ["C", 0.8359, 0.0021, 0.5898], ["C", 0.6641, 0.166, 0.5889], ["C", 0.8345, 0.5018, 0.5919], ["C", 0.0017, 0.8335, 0.5901], ["C", 0.9983, 0.3321, 0.5898], ["Si", 0.1664, 0.6659, 0.5479], ["Si", 0.3336, 0.0002, 0.5481], ["Si", 0.1665, 0.1661, 0.5477], ["Si", 0.3332, 0.4992, 0.5483], ["Si", 0.5016, 0.8342, 0.5479], ["Si", 0.4999, 0.3333, 0.5476], ["Si", 0.6668, 0.6666, 0.5483], ["Si", 0.8339, 0.0005, 0.5482], ["Si", 0.6657, 0.1661, 0.5478], ["Si", 0.8335, 0.5007, 0.5489], ["Si", 0.0001, 0.8332, 0.5482], ["Si", 0.9994, 0.333, 0.5482], ["C", 0.1667, 0.5, 0.5342], ["C", 0.3333, 0.8333, 0.5342], ["C", 0.1667, 1.0, 0.5342], ["C", 0.3333, 0.3333, 0.5342], ["C", 0.5, 0.6667, 0.5342], ["C", 0.5, 0.1667, 0.5342], ["C", 0.6667, 0.5, 0.5342], ["C", 0.8333, 0.8333, 0.5342], ["C", 0.6667, 1.0, 0.5342], ["C", 0.8333, 0.3333, 0.5342], ["C", 0.0, 0.6667, 0.5342], ["C", 0.0, 0.1667, 0.5342], ["Si", 0.1667, 0.5, 0.4925], ["Si", 0.3333, 0.8333, 0.4925], ["Si", 0.1667, 1.0, 0.4925], ["Si", 0.3333, 0.3333, 0.4925], ["Si", 0.5, 0.6667, 0.4925], ["Si", 0.5, 0.1667, 0.4925], ["Si", 0.6667, 0.5, 0.4925], ["Si", 0.8333, 0.8333, 0.4925], ["Si", 0.6667, 1.0, 0.4925], ["Si", 0.8333, 0.3333, 0.4925], ["Si", 0.0, 0.6667, 0.4925], ["Si", 0.0, 0.1667, 0.4925], ["C", 0.1667, 0.6667, 0.4787], ["C", 0.3333, 0.0, 0.4787], ["C", 0.1667, 0.1667, 0.4787], ["C", 0.3333, 0.5, 0.4787], ["C", 0.5, 0.8333, 0.4787], ["C", 0.5, 0.3333, 0.4787], ["C", 0.6667, 0.6667, 0.4787], ["C", 0.8333, 0.0, 0.4787], ["C", 0.6667, 0.1667, 0.4787], ["C", 0.8333, 0.5, 0.4787], ["C", 0.0, 0.8333, 0.4787], ["C", 0.0, 0.3333, 0.4787], ["Si", 0.1667, 0.6667, 0.4371], ["Si", 0.3333, 0.0, 0.4371], ["Si", 0.1667, 0.1667, 0.4371], ["Si", 0.3333, 0.5, 0.4371], ["Si", 0.5, 0.8333, 0.4371], ["Si", 0.5, 0.3333, 0.4371], ["Si", 0.6667, 0.6667, 0.4371], ["Si", 0.8333, 0.0, 0.4371], ["Si", 0.6667, 0.1667, 0.4371], ["Si", 0.8333, 0.5, 0.4371], ["Si", 0.0, 0.8333, 0.4371], ["Si", 0.0, 0.3333, 0.4371], ["C", 1.0, 0.5, 0.4234], ["C", 0.1667, 0.8333, 0.4234], ["C", 0.0, 0.0, 0.4234], ["C", 0.1667, 0.3333, 0.4234], ["C", 0.3333, 0.6667, 0.4234], ["C", 0.3333, 0.1667, 0.4234], ["C", 0.5, 0.5, 0.4234], ["C", 0.6667, 0.8333, 0.4234], ["C", 0.5, 1.0, 0.4234], ["C", 0.6667, 0.3333, 0.4234], ["C", 0.8333, 0.6667, 0.4234], ["C", 0.8333, 0.1667, 0.4234], ["Si", 1.0, 0.5, 0.3817], ["Si", 0.1667, 0.8333, 0.3817], ["Si", 0.0, 0.0, 0.3817], ["Si", 0.1667, 0.3333, 0.3817], ["Si", 0.3333, 0.6667, 0.3817], ["Si", 0.3333, 0.1667, 0.3817], ["Si", 0.5, 0.5, 0.3817], ["Si", 0.6667, 0.8333, 0.3817], ["Si", 0.5, 1.0, 0.3817], ["Si", 0.6667, 0.3333, 0.3817], ["Si", 0.8333, 0.6667, 0.3817], ["Si", 0.8333, 0.1667, 0.3817], ["C", 0.1667, 0.6667, 0.3678], ["C", 0.3333, 0.0, 0.3678], ["C", 0.1667, 0.1667, 0.3678], ["C", 0.3333, 0.5, 0.3678], ["C", 0.5, 0.8333, 0.3678], ["C", 0.5, 0.3333, 0.3678], ["C", 0.6667, 0.6667, 0.3678], ["C", 0.8333, 0.0, 0.3678], ["C", 0.6667, 0.1667, 0.3678], ["C", 0.8333, 0.5, 0.3678], ["C", 0.0, 0.8333, 0.3678], ["C", 0.0, 0.3333, 0.3678], ["H", 0.1667, 0.6667, 0.3442], ["H", 0.3333, 0.0, 0.3442], ["H", 0.1667, 0.1667, 0.3442], ["H", 0.3333, 0.5, 0.3442], ["H", 0.5, 0.8333, 0.3442], ["H", 0.5, 0.3333, 0.3442], ["H", 0.6667, 0.6667, 0.3442], ["H", 0.8333, 0.0, 0.3442], ["H", 0.6667, 0.1667, 0.3442], ["H", 0.8333, 0.5, 0.3442], ["H", 0.0, 0.8333, 0.3442], ["H", 0.0, 0.3333, 0.3442], ["Si", 0.9974, 0.4986, 0.9983], ["Si", 0.1683, 0.8329, 0.0013], ["Si", 0.9968, 0.9964, 0.0018], ["Si", 0.1624, 0.3292, 0.9995], ["Si", 0.3316, 0.6682, 0.0001], ["Si", 0.332, 0.1668, 0.0003], ["Si", 0.5027, 0.5044, 0.0007], ["Si", 0.6626, 0.8286, 0.0013], ["Si", 0.4974, 0.0019, 0.9998], ["Si", 0.6613, 0.3313, 0.9982], ["Si", 0.8368, 0.6733, 0.001], ["Si", 0.8332, 0.1639, 0.0002], ["C", 0.1632, 0.6629, 0.0139], ["C", 0.333, 0.0012, 0.0146], ["C", 0.1644, 0.1649, 0.0137], ["C", 0.3312, 0.4991, 0.0124], ["C", 0.4988, 0.8349, 0.0138], ["C", 0.4989, 0.3351, 0.0135], ["C", 0.6682, 0.667, 0.0154], ["C", 0.83, 0.9969, 0.0142], ["C", 0.6666, 0.1673, 0.0127], ["C", 0.8307, 0.4998, 0.0116], ["C", 0.0031, 0.8345, 0.0152], ["C", 0.9982, 0.3335, 0.0134], ["Si", 0.1657, 0.6653, 0.0553], ["Si", 0.3333, 0.0002, 0.0556], ["Si", 0.1664, 0.1662, 0.0554], ["Si", 0.3325, 0.4996, 0.0549], ["Si", 0.4997, 0.834, 0.0554], ["Si", 0.5002, 0.3338, 0.0552], ["Si", 0.6672, 0.6666, 0.0561], ["Si", 0.8324, 0.9992, 0.0557], ["Si", 0.6666, 0.1668, 0.0549], ["Si", 0.8325, 0.4995, 0.0546], ["Si", 0.0009, 0.8337, 0.0561], ["Si", 0.9998, 0.3338, 0.0551], ["C", 0.1667, 0.5, 0.0692], ["C", 0.3333, 0.8333, 0.0692], ["C", 0.1667, 1.0, 0.0692], ["C", 0.3333, 0.3333, 0.0692], ["C", 0.5, 0.6667, 0.0692], ["C", 0.5, 0.1667, 0.0692], ["C", 0.6667, 0.5, 0.0692], ["C", 0.8333, 0.8333, 0.0692], ["C", 0.6667, 1.0, 0.0692], ["C", 0.8333, 0.3333, 0.0692], ["C", 0.0, 0.6667, 0.0692], ["C", 0.0, 0.1667, 0.0692], ["Si", 0.1667, 0.5, 0.1109], ["Si", 0.3333, 0.8333, 0.1109], ["Si", 0.1667, 1.0, 0.1109], ["Si", 0.3333, 0.3333, 0.1109], ["Si", 0.5, 0.6667, 0.1109], ["Si", 0.5, 0.1667, 0.1109], ["Si", 0.6667, 0.5, 0.1109], ["Si", 0.8333, 0.8333, 0.1109], ["Si", 0.6667, 1.0, 0.1109], ["Si", 0.8333, 0.3333, 0.1109], ["Si", 0.0, 0.6667, 0.1109], ["Si", 0.0, 0.1667, 0.1109], ["C", 0.1667, 0.6667, 0.1248], ["C", 0.3333, 0.0, 0.1248], ["C", 0.1667, 0.1667, 0.1248], ["C", 0.3333, 0.5, 0.1248], ["C", 0.5, 0.8333, 0.1248], ["C", 0.5, 0.3333, 0.1248], ["C", 0.6667, 0.6667, 0.1248], ["C", 0.8333, 0.0, 0.1248], ["C", 0.6667, 0.1667, 0.1248], ["C", 0.8333, 0.5, 0.1248], ["C", 0.0, 0.8333, 0.1248], ["C", 0.0, 0.3333, 0.1248], ["Si", 0.1667, 0.6667, 0.1663], ["Si", 0.3333, 0.0, 0.1663], ["Si", 0.1667, 0.1667, 0.1663], ["Si", 0.3333, 0.5, 0.1663], ["Si", 0.5, 0.8333, 0.1663], ["Si", 0.5, 0.3333, 0.1663], ["Si", 0.6667, 0.6667, 0.1663], ["Si", 0.8333, 0.0, 0.1663], ["Si", 0.6667, 0.1667, 0.1663], ["Si", 0.8333, 0.5, 0.1663], ["Si", 0.0, 0.8333, 0.1663], ["Si", 0.0, 0.3333, 0.1663], ["C", 1.0, 0.5, 0.1801], ["C", 0.1667, 0.8333, 0.1801], ["C", 0.0, 0.0, 0.1801], ["C", 0.1667, 0.3333, 0.1801], ["C", 0.3333, 0.6667, 0.1801], ["C", 0.3333, 0.1667, 0.1801], ["C", 0.5, 0.5, 0.1801], ["C", 0.6667, 0.8333, 0.1801], ["C", 0.5, 1.0, 0.1801], ["C", 0.6667, 0.3333, 0.1801], ["C", 0.8333, 0.6667, 0.1801], ["C", 0.8333, 0.1667, 0.1801], ["Si", 1.0, 0.5, 0.2218], ["Si", 0.1667, 0.8333, 0.2218], ["Si", 0.0, 0.0, 0.2218], ["Si", 0.1667, 0.3333, 0.2218], ["Si", 0.3333, 0.6667, 0.2218], ["Si", 0.3333, 0.1667, 0.2218], ["Si", 0.5, 0.5, 0.2218], ["Si", 0.6667, 0.8333, 0.2218], ["Si", 0.5, 1.0, 0.2218], ["Si", 0.6667, 0.3333, 0.2218], ["Si", 0.8333, 0.6667, 0.2218], ["Si", 0.8333, 0.1667, 0.2218], ["C", 0.1667, 0.6667, 0.2357], ["C", 0.3333, 0.0, 0.2357], ["C", 0.1667, 0.1667, 0.2357], ["C", 0.3333, 0.5, 0.2357], ["C", 0.5, 0.8333, 0.2357], ["C", 0.5, 0.3333, 0.2357], ["C", 0.6667, 0.6667, 0.2357], ["C", 0.8333, 0.0, 0.2357], ["C", 0.6667, 0.1667, 0.2357], ["C", 0.8333, 0.5, 0.2357], ["C", 0.0, 0.8333, 0.2357], ["C", 0.0, 0.3333, 0.2357], ["H", 0.1667, 0.6667, 0.2592], ["H", 0.3333, 0.0, 0.2592], ["H", 0.1667, 0.1667, 0.2592], ["H", 0.3333, 0.5, 0.2592], ["H", 0.5, 0.8333, 0.2592], ["H", 0.5, 0.3333, 0.2592], ["H", 0.6667, 0.6667, 0.2592], ["H", 0.8333, 0.0, 0.2592], ["H", 0.6667, 0.1667, 0.2592], ["H", 0.8333, 0.5, 0.2592], ["H", 0.0, 0.8333, 0.2592], ["H", 0.0, 0.3333, 0.2592], ["O", 0.6418, 0.0241, 0.6947], ["O", 0.3355, 0.69, 0.9643], ["O", 0.5891, 0.4681, 0.6994], ["Ta", 0.4683, 0.3328, 0.667], ["O", 0.3522, 0.8228, 0.809], ["O", 0.8396, 0.7002, 0.6408], ["O", 0.8232, 0.3366, 0.684], ["O", 0.1788, 0.8287, 0.9656], ["O", 0.5097, 0.4858, 0.6391], ["O", 0.7369, 0.3849, 0.7386], ["O", 0.5833, 0.5465, 0.8011], ["Ta", 0.6692, 0.1767, 0.6675], ["O", 0.2201, 0.6442, 0.6843], ["O", 0.1725, 0.5351, 0.8091], ["Ta", 0.9583, 0.7774, 0.8406], ["O", 0.6483, 0.8405, 0.8712], ["B", 0.7081, 0.0313, 0.7209], ["Ta", 0.6422, 0.0065, 0.8927], ["O", 0.3338, 0.1825, 0.6386], ["O", 0.1695, 0.0478, 0.69], ["O", 0.5195, 0.2011, 0.6853], ["O", 0.9105, 0.7642, 0.6979], ["Ta", 0.5401, 0.9776, 0.8134], ["O", 0.4578, 0.5167, 0.8724], ["Ta", 0.1065, 0.1716, 0.6719], ["Ta", 0.3201, 0.8178, 0.6624], ["O", 0.0678, 0.3194, 0.6914], ["O", 0.9837, 0.8482, 0.9238], ["O", 0.6079, 0.1499, 0.9095], ["Ta", 0.3254, 0.8298, 0.939], ["O", 0.9917, 0.4981, 0.962], ["O", 0.6929, 0.1069, 0.7881], ["Ta", 0.514, 0.3042, 0.8041], ["O", 0.9518, 0.5538, 0.9122], ["O", 0.6467, 0.6715, 0.9233], ["Ta", 0.7927, 0.2803, 0.7663], ["O", 0.9832, 0.3706, 0.7784], ["O", 0.9735, 0.6092, 0.8292], ["Ta", 0.9835, 0.7156, 0.7315], ["O", 0.2021, 0.2996, 0.8572], ["B", 0.6068, 0.6686, 0.9519], ["O", 0.1058, 0.2858, 0.8081], ["Ta", 0.1264, 0.9835, 0.8955], ["O", 0.5532, 0.341, 0.8459], ["O", 0.9979, 0.9472, 0.8641], ["O", 0.3099, 0.9956, 0.9196], ["Ta", 0.6803, 0.725, 0.7866], ["O", 0.1484, 0.9037, 0.7313], ["O", 0.0749, 0.687, 0.7678], ["O", 0.3565, 0.6938, 0.6372], ["O", 0.3431, 0.1723, 0.9646], ["O", 0.8012, 0.1641, 0.6386], ["B", 0.9415, 0.8427, 0.9515], ["O", 0.6375, 0.3128, 0.9622], ["O", 0.596, 0.0352, 0.8519], ["Ta", 0.1434, 0.7027, 0.8051], ["O", 0.4769, 0.3387, 0.7616], ["O", 0.9941, 0.5652, 0.7136], ["O", 0.112, 0.1366, 0.9133], ["O", 0.0051, 0.0012, 0.6399], ["Ta", 0.4825, 0.1882, 0.9351], ["B", 0.2126, 0.9677, 0.7048], ["Ta", 0.3873, 0.3053, 0.8673], ["O", 0.1404, 0.3032, 0.9639], ["O", 0.015, 0.4964, 0.6407], ["O", 0.807, 0.6579, 0.7546], ["O", 0.2886, 0.1014, 0.8699], ["O", 0.4945, 0.8641, 0.9152], ["O", 0.3234, 0.2796, 0.8178], ["O", 0.7073, 0.3585, 0.794], ["B", 0.0679, 0.6704, 0.8997], ["O", 0.8573, 0.7114, 0.9654], ["B", 0.6393, 0.7724, 0.7234], ["O", 0.3105, 0.9322, 0.6935], ["B", 0.2051, 0.2894, 0.8276], ["O", 0.8519, 0.8013, 0.8085], ["O", 0.5252, 0.5356, 0.9649], ["Ta", 0.626, 0.4764, 0.7386], ["O", 0.6504, 0.7998, 0.9654], ["O", 0.3058, 0.314, 0.6855], ["O", 0.4809, 0.005, 0.9635], ["O", 0.6927, 0.844, 0.6395], ["B", 0.09, 0.3988, 0.7994], ["Ta", 0.8258, 0.8391, 0.6681], ["O", 0.1351, 0.8721, 0.8191], ["O", 0.8461, 0.1545, 0.9645], ["Ta", 0.6351, 0.6702, 0.8826], ["O", 0.6399, 0.3129, 0.6386], ["O", 0.79, 0.1605, 0.7347], ["O", 0.0721, 0.7676, 0.8794], ["O", 0.9809, 0.9766, 0.9652], ["O", 0.5855, 0.6592, 0.7442], ["O", 0.2004, 0.6986, 0.9106], ["O", 0.66, 0.7566, 0.6949], ["O", 0.4561, 0.3051, 0.9079], ["O", 0.1406, 0.2962, 0.6382], ["O", 0.0014, 0.3648, 0.9206], ["Ta", 0.0325, 0.4666, 0.6815], ["Ta", 0.991, 0.1951, 0.935], ["O", 0.7755, 0.6512, 0.8632], ["O", 0.6042, 0.8335, 0.8025], ["O", 0.6801, 0.9056, 0.7358], ["O", 0.1808, 0.8234, 0.6391], ["O", 0.4947, 0.9929, 0.6406], ["B", 0.9817, 0.4733, 0.9323], ["O", 0.4635, 0.11, 0.8046], ["O", 0.9142, 0.0289, 0.6867], ["O", 0.826, 0.0705, 0.9084]]}, "definitions": "The barrier for holes is the channel's valence edge less the insulator's, and that for electrons is the insulator's conduction edge less the channel's. By our own rule, the glass's valence edge passes over one filled level for every 20 anions, which in oxides usually puts it 0.2 to 0.7 eV under the highest, and with nitrogen can put it further. Its conduction edge passes over up to as many empty levels that are spread over fewer than ten atoms.", "run_times": ["r²SCAN and HSE06 on the channel's crystal (8 atoms): 8 s on 16 vCPUs (Intel Xeon).", "melt, quench and vibrations of the glass with PET-MAD, 6 runs (96 atoms): 1,229 to 2,830 s each on 4 vCPUs (AMD EPYC, Intel Xeon).", "r²SCAN relaxation of the glass in the DFT code, 6 runs (96 atoms): 150 to 1,438 s each on 16 vCPUs (AMD EPYC, Intel Xeon).", "levels of the glass in the DFT code, once with HSE06 and twice with dielectric-dependent PBE0, 6 runs (96 atoms): 156 to 413 s each on 16 vCPUs (AMD EPYC, Intel Xeon).", "melt and quench of the insulator on the channel with PET-MAD, 10 runs (276 atoms): 571 to 1,566 s each on 16 vCPUs (AMD EPYC, Intel Xeon).", "r²SCAN relaxation of the stack in the DFT code, 10 runs (372 atoms): 154 to 785 s each on 16 vCPUs (AMD EPYC, Intel Xeon)."]}